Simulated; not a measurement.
{"formula": "Cs2Cu3CoF10", "space_group": "P-1", "property": "orbital make-up of the electronic states", "method": {"name": "r²SCAN+U (U = 3 eV on Cu and 2.3 eV on Co), with Löwdin's projections of the states", "program": "our DFT code", "known_error": "In our tests on eleven compounds of Cr to Ni, VASP's U, which acts on other orbitals than our DFT code's, gave the d states 1 to 9 points more of the valence edge, in one made the lowest empty state another band's, and moved the d states' centre up by up to 0.4 eV and the anion's p down by up to 0.6 in the five where those were compared, while another choice of orbitals often changes a share by 10 to 60% of itself."}, "notes": ["Our DFT code projects the states on free atoms' orbitals, made orthogonal by Löwdin's method, and our own script averages over energy, so counts and shares are approximate.", "A shell's centre is the mean energy of the middle 80% of its filled states, over all its element's atoms, and its marks are the means around their 10% and 90% points. Its count includes its share of the bonds, so a formally empty shell has one too.", "What a shell has below the lowest energy that is counted, as in the 2s bands of N, O and F, is left out, so its count can be short.", "Energies are from the valence-band top, and states are counted down to −12 eV, or −17 for Cs 5p. A shell may have gaps between its marks, so its centre is a mean and needn't be a level. Weight in a distant band can pull a mark far out, and the centre too.", "The U lowers the filled states of the shell that it acts on and raises the empty ones, so these figures depend on its size.", "The shares of the highest filled and the lowest empty state are means over any states that are degenerate with them. Those within 0.3 eV can differ, since a flatter band nearby can outweigh that state.", "The rest of the states lies in shells that aren't named, such as most elements' outer s, or in no orbital, as between the atoms. Most metals' empty p shells aren't projected on, so their neighbours' counts and shares take in part of that weight.", "The empty d shell of Cs isn't projected on, so the other atoms' shares take in part of that weight.", "These states are calculated without spin–orbit coupling, which would split Cs 5p.", "The remaining notes are on the crystal's structure and ground state.", "In our tests on five chlorides and bromides, the gap in r²SCAN with a U was up to 1.5 eV too narrow. We have tested no fluoride, whose gap may be several eV too narrow.", "r²SCAN+U can choose the wrong magnetic order, or give one to a crystal that really has none.", "Where Cu is beyond divalent, the gap and the moments can be false: r²SCAN with a U gave both to LaCuO₃, whose films are paramagnetic metals (Wang et al., arXiv:2504.07369, 2025)."], "caution": "The crystal's structure or ground state is in some doubt; see the notes after the results.", "structure": {"cell": {"a": 6.475, "b": 6.795, "c": 7.171, "alpha": 98.37, "beta": 116.39, "gamma": 110.4}, "sites": [["Cs", "2i", 0.2253, 0.367, 0.6306], ["Cu", "1a", 0, 0, 0], ["Cu", "1c", 0, 0.5, 0], ["Cu", "1d", 0.5, 0, 0], ["Co", "1f", 0.5, 0, 0.5], ["F", "2i", 0.1347, 0.7266, 0.9064], ["F", "2i", 0.1846, 0.0302, 0.3019], ["F", "2i", 0.2814, 0.6612, 0.3013], ["F", "2i", 0.3183, 0.1906, 0.0233], ["F", "2i", 0.3505, 0.9502, 0.6939]], "relaxed_in": "r²SCAN+U (U = 3 eV on Cu and 2.3 eV on Co)", "starting_structure": "a calculated one from the Alexandria database"}, "values": {"filled_shells": {"Cs 5p": {"electrons_per_atom": 6.0, "centre_eV": -6.52, "lower_mark_eV": -7.0, "upper_mark_eV": -4.9}, "Cu 3d": {"electrons_per_atom": 9.1, "centre_eV": -3.77, "lower_mark_eV": -6.1, "upper_mark_eV": -1.9}, "Co 3d": {"electrons_per_atom": 7.1, "centre_eV": -2.03, "lower_mark_eV": -5.3, "upper_mark_eV": 0.0}, "F 2p": {"electrons_per_atom": 5.7, "centre_eV": -3.74, "lower_mark_eV": -5.9, "upper_mark_eV": -2.0}}, "shares_within_0.3_eV_of_the_valence_band_top_percent": {"Co 3d": 85, "F 2p": 13, "Cu 3d": 1, "the rest": 1}, "shares_within_0.3_eV_of_the_conduction_band_bottom_percent": {"Cu 3d": 76, "F 2p": 19, "the rest": 4}, "shares_of_the_highest_filled_state_percent": {"Co 3d": 80, "F 2p": 17, "Cu 3d": 2, "the rest": 1}, "shares_of_the_lowest_empty_state_percent": {"Cu 3d": 78, "F 2p": 16, "Co 3d": 1, "the rest": 5}}, "ground_state": {"method": "r²SCAN+U", "program": "our DFT code", "energy_above_hull_meV_per_atom": 1, "magnetic_order": "ferrimagnetic"}, "notes_on_the_results": {"notes": ["The highest energy at which Cs 5p holds most of the states is −6.35 eV, with no empty range between that and the next filled states.", "The remaining notes are on the crystal's structure and ground state.", "The electrons with a U may settle in several states, and this is the lowest that a search found in this cell."]}, "run_times": {"this_property": ["Our DFT code, r²SCAN+U single point with density of states (16 atoms, 5×5×5 k-mesh, 1,100-point k-mesh for the density of states, spin-polarised): 6.1 min on 16 vCPUs (Intel Xeon)."]}}